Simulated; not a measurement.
{"fragment": "Co(CH3NC(CH3)NCH2)", "formula": "CoC4H8N2", "covered_by": "SiCl*, 8 in the cell, or 6.8 a nm²", "face": "CoSi(100)", "about": "Part of a network of reactions for the thermal atomic layer deposition of CoSi on itself. The slab was cut from the crystal at rev-vdW-DF2's lattice (a = 4.419 Å), and is 7.5 Å thick, with its lowest 50% of atoms held and Co and Si outermost. In rev-vdW-DF2 it had the lowest surface energy, by only 1 to 3%, of 29 endings of 6 low-index faces that aren't polar, each in its smallest cell, at chemical potentials midway between those of the film's equilibria with its two neighbouring solids. In rev-vdW-DF2's tests of this slab with Cl, CO and an adatom, a finer k-mesh than the energies' moved an energy of adsorption by up to 0.008 eV (0.5%), a wider cell (where the site was the same) by 0.005 eV (0.3%), and more held layers by 0.01 eV (0.7%), where the percentages are of those energies' mean size. The clean slab has no moment in rev-vdW-DF2, but r²SCAN+rVV10 has a magnetic state that is 20 meV an atom lower, which isn't used.", "method": "Plane-wave PAW DFT in our DFT code. rev-vdW-DF2 made the structures and vibrations, from starts that learned potentials proposed, and r²SCAN+rVV10, optB88-vdW and RPBE are single points on those structures. optB88-vdW is close kin to rev-vdW-DF2, so their agreement shows little. RPBE has no dispersion, so it binds large fragments too weakly, to the slab and to each other. A star marks what is adsorbed. Energies are electronic, with no zero-point energy unless they say so. PET-MAD ran with D3 dispersion. The slab is Co48Si48, with its lowest 48 atoms held, in a cell of 1.17 nm² by 25 Å, with a dipole correction. Its k-mesh is 2×2 shifted for structures and 3×3 for energies, which are extrapolated from a Gaussian smearing of 0.2 eV. Each energy had a search for lower electronic states. rev-vdW-DF2's also tested for a magnet, and the other methods have spin only where it found one. In a bond or a structure the slab's atoms are marked (s) and the layer's (l), and z is from the slab's highest atom under the layer alone. Atoms count as bonded within 1.22 times the sum of their covalent radii plus 0.1 Å, and hollows of different stacking aren't told apart. Wavenumbers are with the slab held still, so by the reduced mass the stretch of a bond to one of its atoms is too low, by up to about half where that atom is much the lighter. The layer is held still too, so the stretch of a heavy atom's bond to one of its light atoms can be several times too low. The layer's copies are spectators, and whatever the equation names is added to them. Every structure has that same count, which stay whole on the slab but are arranged anew, and its energy is taken against the layer alone, as its own search arranged it, which needn't be the lowest way. What is added can squeeze the spectators into the rest of a small cell, which can cost more than on a wide face at this coverage. Only a metal atom that is added, bare or in a complex, may bond to spectators, and not if one of its ligands is their like. Any other bond to one counts as another species, and so as another step. Whether such a layer would form, or last at a process's temperature, isn't tested here.", "the_layer_alone_in_rev-vdW-DF2": {"copies_by_their_bonds": {"Si to 2 Co and 3 Si": 2, "Si to 1 Co and 2 Si": 1, "Si to 1 Co": 1, "Cl to 1 Co; Si to 2 Co and 3 Si": 1, "Si to 2 Co and 2 Si": 1, "Si to 3 Co and 2 Si": 1, "Si to 1 Co and 1 Si": 1}, "contacts_of_bonding_length_between_copies": {"Si–Si": 6}}, "known_errors": ["Against 9 binding energies of H, O and small molecules on Ru, Rh and Ir, derived from measurements, the mean absolute error was 0.33 eV (29% of the mean size) in rev-vdW-DF2, 0.49 (43%) in r²SCAN+rVV10, 0.33 (29%) in optB88-vdW and 0.29 (25%) in RPBE. In rev-vdW-DF2, all of them were too strong. RPBE's error is mostly that of NH₃ and two alkanes, which it binds too weakly or not at all. In rev-vdW-DF2, 7 differences between them of over 0.2 eV (0.61 on average) were 25% off, and 100% had the right sign. So rev-vdW-DF2 missed our pass mark (0.2 eV and 25%, with differences under 50% off and 85% right in sign). Trends between faces are barely tested. No measured case had a halogen, a precursor or a large ligand, or was on Mo or a compound.", "In all 26 whole reactions that were checked against tabulated enthalpies (of metal halides, carbonyls and RuO₄), all four methods put the way from the gaseous precursor to the film too far uphill, by a mean 1.6 to 1.9 eV a molecule (47% to 57% of the mean size). Their spread doesn't show this error, and how it's shared among the steps is unknown.", "That check is of clean faces. Among spectators only two values were checked, water's binding among O on Ru and CO's barrier to burning among O on Rh (with 0.44 of a layer, against the measured 0.5), and the mean absolute error was 0.18 eV (20% of the mean size) in rev-vdW-DF2, 0.33 (37%) in r²SCAN+rVV10, 0.18 (21%) in optB88-vdW and 0.27 (30%) in RPBE. These are too few for a pass.", "A lower arrangement may exist. A fragment that is no step's reactant has seldom had such a start.", "Of 161 random states and tops on covered faces, a search twice as long from another seed found one lower by over 0.1 eV for 29 (18%), by 1.12 eV at most, and only a higher one for 25. It found one for 1 of the 2 that had none.", "In 14 random cases with no spin in the narrower cells, VASP's r²SCAN+rVV10 gave the saddles' heights over their two ends within 0.008 eV of this program's on average (1.0% of their mean size), and 0.04 eV at worst."], "search": "The learned potential PET-MAD relaxed 68 starts, and then 32 changes to the lowest. Some were set aside, as a spectator broke up (27 starts); it bonded to a spectator (3 starts); a spectator rose out of contact with the slab (1 start). Another learned potential relaxed the lowest again. DFT relaxed 3 of the proposed structures.", "reaction": "Co(solid) + 4 CH4(g) + 2 NH3(g) → Co(CH3NC(CH3)NCH2)* + 7 H2(g)", "its_energy_eV": {"covered": {"rev-vdW-DF2": 4.22, "r²SCAN+rVV10": 4.91, "optB88-vdW": 4.01, "signs": "agree"}, "clean": {"rev-vdW-DF2": 3.93, "r²SCAN+rVV10": 4.62, "optB88-vdW": 3.81, "RPBE": 5.79}}, "rise_from_the_clean_face_eV": {"rev-vdW-DF2": 0.28, "r²SCAN+rVV10": 0.29, "optB88-vdW": 0.2, "signs": "agree"}, "in_rev-vdW-DF2": {"bonded": "Co to 3 Co and 2 Si; C to 1 Si; N to 1 Co", "bonded_on_the_clean_face": "Co to 3 Co and 2 Si; C to 1 Si; N to 1 Co", "bonds_to_the_slab_Å": {"Co1–Si(s)": [2.23, 2.23], "Co1–Co(s)": [2.6, 2.71, 2.74], "C2–Si(s)": [1.95], "N5–Co(s)": [1.89]}, "own_bonds_Å": {"C2–N5": 1.45, "N5–C6": 1.34, "C6–C7": 1.5, "Co1–N11": 1.89, "C6–N11": 1.34, "N11–C12": 1.46}, "bader_charge_e": -0.72, "bader_charges_e": {"Co1": 0.11, "C2": -0.26, "N5": -1.1, "C6": 1.02, "C7": 0.02, "N11": -1.11, "C12": 0.32}, "work_function_eV": {"the_layer_alone": 5.58, "with_it": 4.96}, "moment_of_the_cell_μB": 0.97, "to_the_nearest_spectators_Å": ["H14–Cl(l) 2.58", "H3–Cl(l) 2.71", "H15–Cl(l) 2.74"], "structure_Å": "Co1 0.00 0.00 1.09; C2 -4.31 -0.87 1.71; H3 -4.67 -0.30 2.58; H4 -4.85 -1.83 1.65; N5 -2.87 -1.04 1.67; C6 -2.12 -0.99 2.77; C7 -2.71 -1.32 4.11; H8 -2.51 -0.54 4.86; H9 -3.79 -1.49 4.05; H10 -2.26 -2.26 4.48; N11 -0.82 -0.68 2.65; C12 -0.01 -0.66 3.87; H13 -0.24 0.23 4.47; H14 -0.16 -1.56 4.48; H15 1.05 -0.61 3.59; Co(s) 0.26 -1.60 -1.12; Si(s) -0.78 0.57 -0.92; Si(s) 1.79 -0.04 -0.24; Co(s) 0.88 2.10 -0.15; Co(s) -2.19 -1.08 -0.10; Si(s) -4.54 -0.01 -0.02; Cl(l) -0.03 -3.97 3.60; Cl(l) -7.04 0.99 2.74; Cl(l) 3.58 -1.66 3.72"}, "notes": ["Co(CH3NC(CH3)NCH2)* is bound differently on the clean face (Co to 3 Co and 2 Si; C to 1 Si; N to 1 Co), so the two faces' values are of unlike states."], "doubts": ["Some of these results are doubtful; see the notes after them."], "notes_on_the_results": {"doubts": ["Co(CH3NC(CH3)NCH2)* has a moment, but r²SCAN+rVV10 would make the whole slab a magnet. So that method ran without spin, and its energy includes rev-vdW-DF2's change with spin, of -0.03 eV."]}, "run_times": ["a search for a fragment's layers with the learned potential PET-MAD (132 atoms): 4,840 s on 16 vCPUs (AMD EPYC).", "anneals by molecular dynamics, and relaxations with a learned potential, and not DFT (112 atoms): 117 s on one shared H100.", "relaxations with a learned potential, and not DFT, 2 runs (112 to 127 atoms): 2 s each on one shared H100.", "rev-vdW-DF2 relaxation of a slab in our DFT code, 8 runs (112 to 127 atoms): 142 to 1,180 s each on 16 vCPUs (AMD EPYC, Intel Xeon).", "rev-vdW-DF2 single point on a slab in our DFT code, with a search for lower electronic states, 4 runs (112 to 127 atoms): 31 to 1,031 s each on 16 vCPUs (AMD EPYC, Intel Xeon).", "a search for a fragment's poses with the learned potential PET-MAD (111 atoms): 1,083 s on 16 vCPUs (Intel Xeon).", "a search for a fragment's poses among spectators with the learned potential PET-MAD (127 atoms): 1,010 s on 16 vCPUs (AMD EPYC).", "r²SCAN+rVV10 single point on a slab in our DFT code, with a search for lower electronic states, 2 runs (112 to 127 atoms): 289 to 363 s each on 16 vCPUs (AMD EPYC).", "optB88-vdW single point on a slab in our DFT code, with a search for lower electronic states (112 atoms): 92 s on 16 vCPUs (AMD EPYC).", "RPBE single point on a slab in our DFT code, with a search for lower electronic states (112 atoms): 74 s on 16 vCPUs (AMD EPYC).", "rev-vdW-DF2 single point on a slab in our DFT code, with a search for lower electronic states (127 atoms): 371 s on 32 vCPUs (AMD EPYC).", "rev-vdW-DF2 force constants of an adsorbate by finite differences in our DFT code, 3 runs (127 atoms): 1,225 to 3,143 s each on 16 vCPUs (AMD EPYC, Intel Xeon).", "optB88-vdW single point on a slab in our DFT code, with a search for lower electronic states (127 atoms): 641 s on 32 vCPUs (Intel Xeon).", "RPBE single point on a slab in our DFT code, with a search for lower electronic states (127 atoms): 2,248 s on 32 vCPUs (Intel Xeon)."]}